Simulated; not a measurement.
{"formula": "HgZnGeS4", "space_group": "I-4", "property": "spin–orbit splittings at the band edges", "method": {"name": "r²SCAN with spin–orbit coupling", "program": "dft", "known_error": "In our tests on 11 semiconductors with no atom heavier than tellurium, r²SCAN's split-off energies were typically 5% under the measured ones (in Carrier and Wei, arXiv:cond-mat/0403409), while its gaps are usually too narrow, and its spin splittings have had only one test against measurement (Sakano et al., arXiv:1205.3005)."}, "notes": ["The bands, and so the gap, were made self-consistent with spin–orbit coupling, with no atom moved.", "Coordinates of k are in the reciprocal axes of the conventional cell.", "The remaining notes are on the crystal's structure and ground state.", "The gap in r²SCAN is typically 20 to 30% too narrow, by our tests."], "structure": {"cell": {"a": 5.252, "c": 11.426}, "sites": [["Hg", "2a", 0, 0, 0], ["Zn", "2c", 0, 0.5, 0.25], ["Ge", "2d", 0, 0.5, 0.75], ["S", "8g", 0.2136, 0.2346, 0.6327]], "relaxed_in": "r²SCAN", "starting_structure": "a calculated one, made by putting other elements into a structure from the Materials Project or the Crystallography Open Database and relaxing it with the learned potential PET-OMat"}, "values": {"r²SCAN_gap_without_the_coupling_eV": 1.75, "r²SCAN_gap_with_the_coupling_eV": 1.74, "valence_top_at": "zone-boundary point k = (0.5, 0.5, 0.5)", "conduction_bottom_at": "Γ", "valence_spin_splitting_meV": 33, "conduction_spin_splitting_meV": 0, "conduction_spin_splitting_coefficient_α_eV_Å": "under 0.05"}, "ground_state": {"method": "r²SCAN", "program": "dft", "energy_above_hull_meV_per_atom": 30, "magnetic_order": "none"}, "notes_on_the_results": {"notes": ["Without the coupling, neither edge is a threefold level that lies clear of the other bands, so no split-off energy is given.", "Spins at the valence edge: the band's two branches lie 33 meV apart, with their spins along [0 0 1]. The edge is a valley away from the k-points at which time reversal makes them meet, so it has no linear coefficient. Of such points the band comes nearest to the edge at the zone-boundary point k = (0.5, 0.5, 0), 29 meV lower, near which its branches part by 2αk, with α of 0.16 eV Å roughly along [3 1 0], 0.11 along [0 0 1], and 0.05 at right angles to both.", "Spins at the conduction edge: the band's two branches lie within 1 meV of each other. Near Γ they have no splitting that is linear in k, or one with a coefficient under 0.05 eV Å. The fit gives about 0.049, which is too small to be resolved here."]}, "run_times": {"this_property": ["r²SCAN+SOC single point with band energies (7 atoms, 75 k-points, with a search for the band edges over many further k-points): 15 s on 16 vCPUs (Intel Xeon)."]}}